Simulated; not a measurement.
{"formula": "InHfS2", "space_group": "P3m1", "property": "optical response and colour of a metal", "method": {"name": "r²SCAN+rVV10", "program": "dft", "known_error": "In our tests on 21 metals, its reflectance near 633 nm missed the measured one by 4 percentage points in the median, but by 19 to 28 in copper, TiN and AuAl₂, and in an earlier test by 38 in VN."}, "notes": ["The spectrum is that of independent particles, without local fields or spin–orbit coupling. The free electrons' damping isn't calculated, but taken as 0.1 eV. The transitions between bands are smeared by 0.1 eV, and their lifetimes, which would smooth peaks and dips, are left out.", "A reflectance is a flat surface's at normal incidence, and the colour is that of its mirror reflection in daylight. They and ε are means over polarisations. The film is free-standing and has that mean ε, and the sunlight is AM1.5G. The sphere is far smaller than the wavelength, and a value for a range is a mean over photon energy. The dip is the lowest clear local minimum from 390 to 750 nm, and its place is only rough.", "Local fields would change ε most for light polarised perpendicular to its layers.", "The lowest plasmon is taken as the first energy at which ε₁ rises through zero with an ε₂ under 2, or under 5 if that zero is sharp. The strongest peak of energy loss can lie far higher."], "values": {"unscreened_plasma_energy_of_free_electrons_eV": 4.37, "least_unscreened_plasma_energy_over_polarisations_eV": 1.72, "polarisation_of_plasmon_and_onset": "across c", "lowest_plasmon_eV": 2.13, "interband_onset_eV": null, "width_of_clear_window_above_plasmon_eV": 0.0, "reflectance_percent": {"450 nm": 39, "550 nm": 21, "633 nm": 42, "650 nm": 43}, "permittivity_at_633_nm": {"ε1": 1.7, "ε2": 2.5}, "dip_in_reflectance": {"wavelength_nm": 550, "reflectance_percent": 21}, "interband_ε2": {"0.5 eV": 18, "0.75 eV": 30, "1 eV": 14, "1.25 eV": 5.7, "1.5 eV": 2.6, "2 eV": 2.1, "3 eV": 10, "5 eV": 5.5}, "colour_CIELAB": {"L*": 58, "a*": 23, "b*": -16, "C*": 28}, "sunlight_absorbed_by_an_opaque_piece_percent": 50, "daylight_through_a_10_nm_film_percent": 71, "width_of_hyperbolic_range_eV": 0.68, "absorption_of_a_small_sphere_in_water_um2_per_um3": {"400 to 700 nm": 20, "700 to 1350 nm": 8.5}, "mean_interband_ε2_from_800_to_2500_nm": 15}, "structure": {"cell": {"a": 3.533, "c": 8.744}, "sites": [["In", "1a", 0, 0, 0], ["Hf", "1b", "1/3", "2/3", 0.4998], ["S", "1a", 0, 0, 0.6724], ["S", "1c", "2/3", "1/3", 0.3281]], "relaxed_in": "r²SCAN+rVV10", "starting_structure": "a calculated one from the Alexandria database"}, "ground_state": {"method": "r²SCAN+rVV10", "program": "dft", "energy_above_hull_meV_per_atom": 58, "magnetic_order": "none"}, "notes_on_the_results": {"notes": ["The free electrons' plasma energy is 4.37 eV (5.2 across c and 1.7 along c). The plasmon is given for light polarised across c, where the crystal conducts best. With the transitions between bands, the lowest plasmon lies at 2.13 eV, where that polarisation's ε₁ rises through zero and ε₂, with the free electrons' part, is 2.6. With such a loss a zero counts only if its width is under a fifth of its energy, and this one's width is 0.34 eV. By axis, the lowest plasmons are: 2.13 eV across c and none under 8 eV (a zero at 0.42 eV is too damped) along c.", "Up to 8 eV, the mean ε₂ of the transitions between bands has local peaks of 30 at 0.8 eV, 12 at 2.8 eV and 8.7 at 6.1 eV. For light polarised across c, the ε₂ of the transitions between bands is already over 1 at 0.3 eV, the lowest energy that is looked at, so no onset is given. It is over 1 at the plasmon, so no clear window, in which it would stay under 1, opens there.", "At 633 nm, by axis, ε is −2.6 + 3.3i across c and 10 + 0.94i along c. Depending on the polarisation, it reflects 49% across c and 28% along c, a contrast of 21 points.", "Between 0.5 and 5 eV, a small sphere of it in water absorbs with its most prominent peak at 1.98 eV, where its cross-section for each volume is 40 μm² per μm³ and ε is −2.4 + 3.2i for the polarisation that absorbs most. The sphere's plasmon needs ε₁ near −3.5 and a small ε₂.", "From 1.15 eV to 1.83 eV the crystal is hyperbolic: ε₁ is negative for one polarisation and positive for another, and in both larger in size than ε₂. The loss matters least at 1.48 eV, where ε is −12 + 4.1i across c and 6.1 + 1.7i along c. Its lower end is set by the positive ε₁, and just beyond it ε is 4.2 + 4.2i along c. Its upper end is set by the negative ε₁, and just beyond it ε is −3.6 + 3.7i across c."]}, "run_times": {"this_property": ["r²SCAN+rVV10 single point with independent-particle optics (4 atoms, 576 k-points, 60 bands, k·p interpolation between the k-points): 1.9 min on 4 vCPUs (Intel Xeon)."]}}